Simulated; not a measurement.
{"formula": "La2Ge2Bi", "space_group": "P4/mbm", "property": "optical response and colour of a metal", "method": {"name": "r²SCAN+rVV10", "program": "dft", "known_error": "In our tests on 21 metals, its reflectance near 633 nm missed the measured one by 4 percentage points in the median, but by 19 to 28 in copper, TiN and AuAl₂, and in an earlier test by 38 in VN."}, "notes": ["The spectrum is that of independent particles, without local fields or spin–orbit coupling. The free electrons' damping isn't calculated, but taken as 0.1 eV. The transitions between bands are smeared by 0.1 eV, and their lifetimes, which would smooth peaks and dips, are left out.", "A reflectance is a flat surface's at normal incidence, and the colour is that of its mirror reflection in daylight. They and ε are means over polarisations. The film is free-standing and has that mean ε, and the sunlight is AM1.5G. The sphere is far smaller than the wavelength, and a value for a range is a mean over photon energy. The dip is the lowest clear local minimum from 390 to 750 nm, and its place is only rough.", "r²SCAN+rVV10 misplaces the f levels of La, so the transitions from or to them are unreliable.", "The lowest plasmon is taken as the first energy at which ε₁ rises through zero with an ε₂ under 2, or under 5 if that zero is sharp. The strongest peak of energy loss can lie far higher. Over 8 eV ε₁ often grazes zero, so the plasmon can be many eV wide, and another zero could have counted. Its energy hasn't been tested against measurement."], "structure": {"cell": {"a": 7.818, "c": 4.433}, "sites": [["La", "4g", 0.1791, 0.6791, 0], ["Ge", "4h", 0.3857, 0.8857, 0.5], ["Bi", "2b", 0, 0, 0.5]], "relaxed_in": "r²SCAN+rVV10", "starting_structure": "a calculated one from the Alexandria database"}, "values": {"unscreened_plasma_energy_of_free_electrons_eV": 3.44, "least_unscreened_plasma_energy_over_polarisations_eV": 2.94, "polarisation_of_plasmon_and_onset": "along c", "lowest_plasmon_eV": 14.04, "interband_onset_eV": null, "reflectance_percent": {"450 nm": 52, "550 nm": 56, "633 nm": 55, "650 nm": 54}, "permittivity_at_633_nm": {"ε1": 1.8, "ε2": 25}, "dip_in_reflectance": {"wavelength_nm": 740, "reflectance_percent": 51}, "interband_ε2": {"0.5 eV": 50, "0.75 eV": 46, "1 eV": 31, "1.25 eV": 30, "1.5 eV": 23, "2 eV": 24, "3 eV": 14, "5 eV": 8.6}, "colour_CIELAB": {"L*": 79, "a*": -1, "b*": 4, "C*": 4}, "sunlight_absorbed_by_an_opaque_piece_percent": 44, "daylight_through_a_10_nm_film_percent": 22, "width_of_hyperbolic_range_eV": 0.0, "absorption_of_a_small_sphere_in_water_um2_per_um3": {"400 to 700 nm": 14, "700 to 1350 nm": 5.7}, "mean_interband_ε2_from_800_to_2500_nm": 35}, "ground_state": {"method": "r²SCAN+rVV10", "program": "dft", "energy_above_hull_meV_per_atom": 92, "magnetic_order": "none"}, "notes_on_the_results": {"notes": ["The free electrons' plasma energy is 3.44 eV (2.9 across c and 4.3 along c). The plasmon is given for light polarised along c, where the crystal conducts best. That polarisation's ε₁ first rises through zero at 1.09 eV, but with an ε₂ of 12 that is too damped to count as a plasmon. The lowest zero that is sharp, or has little loss, is the plasmon at 14.04 eV.", "For light polarised along c, the ε₂ of the transitions between bands is already over 1 at 0.3 eV, the lowest energy that is looked at, so no onset is given. A clear window, in which it stays under 1 just above the plasmon, is looked for only where the plasmon lies under 5 eV.", "At 633 nm, by axis, ε is −1.7 + 29i across c and 8.8 + 15i along c. Depending on the polarisation, it reflects 61% across c and 44% along c, a contrast of 17 points.", "The absorption of a small sphere of it in water has no strong, clear peak between 0.5 and 5 eV, but rises to 59 μm² per μm³ by 5 eV. The sphere's plasmon needs ε₁ near −3.5 and a small ε₂.", "From 1.91 eV to 4.68 eV, ε₁ is negative for one polarisation and positive for another, and that is the widest of several such stretches. But to count as hyperbolic it has to be larger in size than ε₂ in both, and no such range is 0.05 eV wide. Within that stretch it comes nearest at 2.28 eV, where ε is −6.4 + 20i across c and 5.5 + 17i along c."]}, "run_times": {"this_property": ["r²SCAN+rVV10 single point with independent-particle optics (10 atoms, 216 k-points, 190 bands, k·p interpolation between the k-points): 2.3 min on 4 vCPUs (Intel Xeon)."]}}